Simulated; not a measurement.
{"formula": "SiC", "space_group": "F-43m", "property": "point defect", "of": {"defect": "B on C's site"}, "method": {"name": "HSE06 supercell at one k-point, with the atoms relaxed from where r²SCAN left them after a search in PBEsol, and corrected for its size, with r²SCAN's changes of energy in a larger supercell of 144 atoms", "program": "VASP 6.6.1, with our DFT code for the band gap and the permittivities, and pydefect 0.10.1 for the correction", "known_error": "Only two deep acceptors' levels were checked, which were 0.06 and 0.13 eV deeper than measured; it binds localised holes less deeply than our study in r²SCAN, by up to 2 eV in the widest gaps; those tests had no larger supercell and no relaxation in the hybrid."}, "notes": ["Each charge's spin was chosen in PBEsol, at a k-point that splits degenerate levels, so a higher one may be the true one. Only the nearest neighbours are listed, so longer bonds may be left out.", "The remaining notes are on the crystal's structure and ground state.", "The gap in r²SCAN is typically 20 to 30% too narrow, by our tests."], "caution": "Some of these results are doubtful; see the notes after them.", "structure": {"cell": {"a": 4.356}, "sites": [["Si", "4a", 0, 0, 0], ["C", "4c", 0.25, 0.25, 0.25]], "relaxed_in": "r²SCAN", "starting_structure": "a measured one from the Crystallography Open Database"}, "values": {"host_band_gap_eV": 2.23, "stable_charges": [1, 0, -1], "further_charges_may_be_stable": true, "transition_levels": [{"charges": "+1/0", "above_valence_band_eV": 0.22, "below_conduction_band_eV": 2.01}, {"charges": "0/-1", "above_valence_band_eV": 0.72, "below_conduction_band_eV": 1.51}], "capture_of_a_carrier": {"charge_before": 0, "captures": "electron", "zero_phonon_line_eV": 1.51, "relaxation_energy_eV": 0.4, "mean_phonon_energy_meV": 89, "huang_rhys_factor": 4.5, "classical_barrier_to_nonradiative_capture_eV": 0.77, "emission_peak_if_radiative_eV": 1.11, "emission_width_at_300_K_eV": 0.46}}, "measured": ["Measured on SiC (3C, F-43m): defect level above the valence band 0.73 eV (for B, acceptor, deep level).", "Measured on SiC (3C, F-43m): defect level above the valence band 0.3 eV (for B, acceptor, shallow boron level).", "Measured on SiC (3C, F-43m): defect level above the valence band 350 meV (for B, shallow acceptor).", "Measured on SiC (3C, F-43m): defect level above the valence band 0.73 eV (for B, acceptor).", "Measured on SiC (3C, F-43m): defect level above the valence band 0.3 eV (for B, acceptor, shallow level).", "Measured on SiC (3C, F-43m): defect level above the valence band 735 meV (for B, acceptor, cubic site, photoluminescence)."], "ground_state": {"method": "r²SCAN", "program": "our DFT code", "energy_above_hull_meV_per_atom": 0, "magnetic_order": "none"}, "notes_on_the_results": {"notes": ["Charges from +3 to −1 were calculated, in a supercell of 72 atoms whose images lie 9.7 Å apart. There, at one mean-value k-point, away from Γ, VASP relaxed 14 defect structures with PBEsol, and then, with r²SCAN, the best at each charge that the defect held. A relaxation stops, often at its first step in the second functional, once it is predicted to gain under 4 meV more in the first or 8 meV in the second, and that gain is counted. One that runs out of steps may have up to 50 meV left. The size correction (after Kumagai and Oba) uses a static permittivity of 9.8.", "VASP then relaxed the perfect cell and six of the defect's structures in HSE06, on the same lattice. The perfect cell's atoms hardly moved. The valence-band top is the perfect cell's highest level, moved by r²SCAN's step from its k-point to the true top, and the gap of 2.2 eV is HSE06's by our DFT code.", "With r²SCAN, VASP also relaxed the states that are stable or nearly so in a larger supercell, of 144 atoms whose images lie 12.7 Å apart, and corrected them likewise. That changed their energies by +0.04 eV at 0 and −0.01 eV at −1. HSE06 wasn't run in that cell, and its energies at those charges are given the same changes.", "As the Fermi level rises through the gap, the defect's charge goes from +1 to 0, then −1. (+1/0) lies 0.22 eV above the valence-band top and 2.01 eV below the conduction-band bottom. (0/−1) lies 0.72 eV above the valence-band top and 1.51 eV below the conduction-band bottom.", "Counting from the valence-band top, the study from r²SCAN's energies, in the same gap, has (0/−1) at 0.79 eV. That study's energy at a charge of 0 isn't plain r²SCAN's, whose self-interaction tends to spread a carrier. The trapped hole's energy is taken from its orbital, as calculated in the same structure without that carrier.", "At a charge of −1, it has 4 Si at 1.91 Å, where C had 4 Si at 1.89 Å. At a charge of 0, with one unpaired electron and 44% of the atoms' spin on one B and one Si, it has 4 Si at 1.93 to 2.02 Å, where C had 4 Si at 1.89 Å. At a charge of +1, with two unpaired electrons and 32% of the atoms' spin on one B, it has 4 Si at 1.95 to 2.04 Å, where C had 4 Si at 1.89 Å.", "The defect's own relaxation in HSE06 gained 0.05 eV at +2, 0.04 eV at +1, 0.01 eV at 0 and 0.00 eV at −1. With self-interaction taken out, the study in r²SCAN traps a hole 0.79 eV from the valence-band top, at a charge of 0. Methods can differ by half an eV or more on such a carrier, even on one structure.", "At a charge of 0 the defect can capture an electron from the conduction-band bottom, which frees 1.51 eV. The atoms then move, by 0.7 amu^½ Å in mass-weighted distance, and give 0.40 eV to phonons, so the emission peaks at 1.11 eV. Of that relaxation, 0.11 eV is the correction for the cell's size, mostly for the ions' polarisation beyond it. The motion and its forces are only those within the cell. By the forces that set off that motion, the phonons' mean energy is 89 meV, and so the Huang–Rhys factor is 4.5. That makes the band 0.44 eV wide at half its height in the cold, and 0.46 eV at 300 K. The two states' parabolas cross 0.77 eV up, which is the classical barrier to capture without light. Any error in HSE06's gap passes into these energies. Stiff modes rule the phonons' mean energy, so the Huang–Rhys factor is a lower bound. In our one test, HSE06 put the emission of C in GaN 0.6 eV too low.", "These further numbers aren't settled. A state at a charge of +3 isn't counted, since a carrier is held only weakly or loosely, and a distortion that wasn't calculated might trap it. If it is counted, then by HSE06's own states, at +3, +2, +1, 0 and −1, the uncounted state at a charge of +3 misses being stable by 1.10 eV. The energy of so spread a hole depends on the cell. At its one k-point, the perfect crystal's highest filled level lies 0.10 eV below the valence-band top, and the hole gains up to 0.18 eV by exchange with itself.", "No starting structure put a second hole into the first one's distortion, so a state with two may lie lower than any here, which would deepen its level or add one.", "The remaining notes are on the crystal's structure and ground state.", "One structure of this formula that might lie lower, SiC (space group R3m, with 98 atoms in its primitive cell), went uncalculated, so the energy above the hull may be too low."]}, "run_times": {"this_property": ["Our DFT code, r²SCAN single point (2 atoms, 432 k-points): 3 s on 4 vCPUs (AMD EPYC).", "Our DFT code, HSE06 single point with band energies (2 atoms, 432 k-points, bands at 1 k-point): 4 s on 16 vCPUs (AMD EPYC).", "Our DFT code, r²SCAN single point with band energies (2 atoms, 10×10×10 k-mesh, bands at 4 k-points): 3 s on 4 vCPUs (AMD EPYC).", "Our DFT code, r²SCAN DFPT Γ-point phonons, permittivity and Born charges with their ground state (2 atoms, 432 k-points, 432-point k-mesh for the density and further k-points of its own for the field's response): 5 s on 4 vCPUs (AMD EPYC).", "pydefect, finite-size charge corrections, 28 runs: 2 to 5 s each on 4 vCPUs, summing to 66 s.", "Its runs, timed or not, include those on the perfect crystal, and the semilocal search for the defect's structures."]}}